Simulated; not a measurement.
{"formula": "Nb3V3Rh2", "space_group": "R32", "property": "core-level shift in X-ray photoemission", "of": {"line": "V 2p", "reference": "vanadium, in space group 229"}, "method": {"name": "r²SCAN without spin–orbit coupling, with a core electron lifted to the Fermi level on one atom in a supercell of 32 atoms, and the valence electrons relaxed (ΔSCF). Our own script subtracts the reference crystal's result", "program": "VASP 6.6.1", "known_error": "In our tests on 43 lines of metals it missed the measured shifts by 0.3 eV on average, and Pd's and Pt's in intermetallics were about 0.6 too high."}, "notes": ["A positive shift is a higher binding energy than the reference's. The initial-state part is from the level's depth in the ground state, and the screening part is positive where the hole is screened less well than in the reference. Satellites, vibrations and surfaces are left out.", "The level's depth is from the crystal's own cell, and the screening part from two runs of the supercell with the same settings, with the hole and without. There the hole's atom is a species of its own, and the others may have softer PAW files.", "The reference was calculated at its measured structure."], "values": {"binding_energy_from_the_fermi_level_eV": 512.74, "binding_energy_shift_eV": 0.64, "initial_state_part_eV": 0.66, "screening_part_eV": -0.02, "counted_from": "the Fermi level", "reference_counted_from": "the Fermi level"}, "structure": {"cell": {"a": 7.006, "c": 8.613}, "sites": [["Nb", "9d", 0.2534, 0, 0], ["V", "9e", 0.7543, 0, 0.5], ["Rh", "6c", 0, 0, 0.2533]], "relaxed_in": "r²SCAN", "starting_structure": "a calculated one from the Open Quantum Materials Database"}, "ground_state": {"method": "r²SCAN", "program": "our DFT code", "energy_above_hull_meV_per_atom": 43, "magnetic_order": "none"}, "run_times": {"this_property": ["VASP, r²SCAN ground state with its core levels, 2 runs: 14 s (1 atom, 25×25×25 k-mesh) and 2.0 min (8 atoms, 686 k-points) on 16 vCPUs.", "VASP, r²SCAN ΔSCF core-level binding energy from a ground state and a core-hole run, 2 runs (4×4×4 k-mesh): 2.9 min (27 atoms) and 25 min (32 atoms) on 16 vCPUs (AMD EPYC).", "Together these used 8.0 vCPU-hours.", "Its runs, timed or not, include those on its reference."]}}